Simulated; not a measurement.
{"formula": "Cs2AgPuBr6", "space_group": "P-3m1", "property": "magnetic ground state among collinear orders", "method": {"name": "r²SCAN+rVV10", "program": "dft", "known_error": "On compounds of Ce, Yb and the actinides in our tests, it told rightly whether a magnet has a net moment or is an antiferromagnet in 29 of 41, and gave moments to 30 of 43 that have no magnetic order."}, "notes": ["The moments are spins alone, and a site's is that within a sphere whose radius is about 0.4 of its atom's shortest bond.", "The values with spin–orbit coupling rest on a further run, with no atom moved and the spins started along c. All the others leave it out. A small change in an actinide's spin doesn't show that the coupling matters little.", "A partly filled 5f shell has several states in r²SCAN, and a calculation can end in one that is up to 0.1 eV per atom above the lowest, with another gap and another ranking of the magnetic orders.", "The moments on plutonium are the spins alone, without the orbital moment, which opposes the spin and is usually as large or larger. The real moments on plutonium, and their order, may be quite different, or they may vanish. With five 5f electrons plutonium's real moment is about 1 μB at most, and with six it is zero, so a larger spin here doesn't mean a larger real moment.", "r²SCAN puts the filled 5f levels of plutonium too high and the empty ones too low, so the real gap may be much wider than r²SCAN's, as it was by 1.5 to 2 eV in our tests of three dioxides.", "With spin–orbit coupling a gap in r²SCAN+rVV10 is usually too narrow, so it needn't be nearer the real one than the gap without."], "caution": "Some of these results are doubtful; see the notes after them.", "values": {"magnetic_order": "ferromagnetic", "kind_of_order_is_decided_in_this_method": false, "net_moment_μB_per_formula_unit": 5.0, "magnetisation_T": 0.17, "site_moments_μB": {"Pu": 4.78}, "with_spin_orbit": {"sizes_of_spin_moments_μB": {"Pu": 4.61}, "net_spin_moment_μB_per_formula_unit": 4.86}, "without_it_on_the_same_k_points": {"sizes_of_spin_moments_μB": {"Pu": 4.78}, "net_spin_moment_μB_per_formula_unit": 5.0}, "list_of_orders_from_another_structure_or_filling": [{"order": "spins opposed in none of the Pu–Pu pairs at 6.75 Å and 2/3 at 7.74 Å", "energy_meV_per_magnetic_atom": -37}, {"order": "spins opposed in half of the Pu–Pu pairs at 6.75 Å and 2/3 at 7.74 Å", "energy_meV_per_magnetic_atom": -37}, {"order": "spins opposed in all of the Pu–Pu pairs at 6.75 Å and 2/3 at 7.74 Å", "energy_meV_per_magnetic_atom": -37}, {"order": "parallel spins", "energy_meV_per_magnetic_atom": 0}]}, "structure": {"cell": {"a": 7.775, "c": 6.674}, "sites": [["Cs", "2d", "1/3", "2/3", 0.2395], ["Ag", "1a", 0, 0, 0], ["Pu", "1b", 0, 0, 0.5], ["Br", "6i", 0.1728, 0.8272, 0.7491]], "relaxed_in": "r²SCAN+rVV10", "starting_structure": "a calculated one from the Alexandria database"}, "ground_state": {"method": "r²SCAN+rVV10", "program": "dft", "energy_above_hull_meV_per_atom": 0}, "notes_on_the_results": {"notes": ["By their coarse meshes of k-points, the list's energies can be several meV off.", "The magnetic order is undecided, since the lowest states are too close to rank with confidence. One of them has opposed spins and no net moment, and the values are for another.", "This is the lowest state found from five collinear starts. The list's distances and energies, per Pu, are from rougher runs with fewer k-points, on the structure to which parallel spins first relaxed. With the two compared states relaxed and with the full k-points, the best other state lies 0.3 meV per Pu higher. The list leaves out further states, from +0.1 up.", "Parallel spins gain 47 meV per Pu by a distortion that changes the crystal's symmetry, to which an opposed order led, and the comparison allows for that. Much of that gain may come from another filling of the f orbitals, and not from the atoms' moves.", "A distortion to a lower symmetry strains the crystal by up to 0.6% and shifts atoms by up to 0.06 Å, which is averaged out in the structure that is given.", "The list is from before parallel spins gained 47 meV per Pu, so its differences hold much of that gain, and aren't couplings of the spins."]}}